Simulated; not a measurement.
{"material": "amorphous SiO₂/largely crystalline HfO₂ with an oxide layer of Th, at 10.9×10¹⁴ cations/cm²", "family": "thinner and thicker dipole layers between amorphous silica and largely crystalline hafnia", "design": {"dopant": "Th", "codopant": null, "share": 50, "cations": 12}, "added_cations_1e14_per_cm2": {"Th": 10.88}, "method": "Learned potentials made this structure. NEP89 quenched the two films, and PET-MAD relaxed them, and then, with every mass set to 25 u, melted the middle of the stack at 5000 K, held it at 3200 K for 4.5 ps, cooled it to 1400 K in 9 ps and then to 100 K, and relaxed it. r²SCAN at 500 eV (PAW, Γ point, dipole correction) then relaxed it for up to 12 steps, towards 0.12 eV/Å. Atoms tagged 0 stayed where the potentials put them, and those tagged 2 moved as one body. The undoped stacks' and crystalline oxides' values were calculated beforehand in the DFT code, with the same PAW files. A threshold shift is the vacuum step of a blank, which is the same stack with a layer of HfO₂, less this stack's. The blank's layer has as many cations as this one. What HSE06 adds to the blank is taken from a blank with eight. No cell was tested for whether bonds still join the silica to the hafnia.", "check_against_measurements": "At this dose the method failed its check. With La, Al and Y, mean shifts from the blank were 0.37 V off, where predicting no shift gives 0.29, though the three came out in the measured order. From the stack with no layer, which wasn't the check's zero, they were 0.20 V off. The measured values were interpolated or scaled from other doses, and the other elements and quantities are unchecked at this one. No measured shift was compared for Th.", "limits": "There is no silicon channel, gate metal or fixed charge, and the layer was put at the interface by hand. The potentials have no explicit long-range electrostatics. PET-MAD's energies favour large dipoles more than r²SCAN's do, so it probably exaggerates differences between layers. The slab's free faces can set its gap. The melt's height is fixed by an assumed volume for each oxide, which the added thickness mostly repeats.", "note": "This is one small glass. Its step scatters from glass to glass by 0.6 to 1.2 V, depending on the layer, so only the mean of many is a prediction. A state's shares are as the DFT code divides it among the atoms, and another division would give other shares.", "zero_of_the_shifts": "The blank only adds HfO₂ to HfO₂, which should shift nothing, yet its vacuum step lies 0.41 ± 0.05 V from that of the stack with no layer, for an unknown cause. So the zero of these shifts is unsure by about that much, and those from the blank were mostly more negative than the measured ones.", "threshold_shift_of_all_cells_V": {"mean": -0.515, "standard_error": 0.069, "cells": 127, "mean_from_the_stack_with_no_layer": -0.105}, "r2SCAN": {"vacuum_step_hafnia_less_silica_eV": -1.859, "slab_gap_eV": 4.101, "highest_filled_state_shares": {"O": 0.93, "Si": 0.02, "Hf": 0.0, "Th": 0.05}, "lowest_empty_state_shares": {"O": 0.39, "Si": 0.0, "Hf": 0.61, "Th": 0.0}, "threshold_shift_V": 0.065, "largest_force_left_eV_per_angstrom": 0.675, "dopants": {"Th": {"effective_coordination_number": 5.63, "oxygen_bond_angstrom": 2.341, "share_of_its_oxygens_on_Si": 0.46, "share_of_its_oxygens_on_Hf": 0.31}}, "Si_O_Si_bridges": 39, "oxygens_on_one_Si": 18, "O_O_bonds": 0}, "structure_from_the_learned_potentials": {"cell_angstrom": [10.5, 10.5, 32.0], "elements": "O O O O O O O O O O Si O O Si O Si O Si Si Si O O Si O Si Si O O O O O O O O O Si Si Si Si O O O O Si Si Si Si O O O O O O Si O Si Si Si O Si Si O O O Si O O O O O O O O O Hf O O Hf O O O O Hf Hf O Hf Hf O O O O O O O Hf Hf Hf O O O Hf O O O O Hf O O O O O Hf Hf O O O O Hf O O O Hf Hf O O Hf Hf O O O Hf O Hf O O Hf Hf O Hf O Hf O O O Th Th O O Th O O O Th Th Th O Th O O O O Th O O Th O O O O O O Th O O Th O Th O O O", "tags": "111111010110011001101100110001111110100000001100101011010100010101000000212212122222111121121111122112211112221212222211212122112222211111212211111111111111111111111111111111111111", "positions_angstrom": [[2.064, 4.637, 11.307], [7.066, 2.889, 13.199], [9.056, 10.168, 11.023], [1.135, 0.045, 10.461], [10.077, 4.1, 10.7], [2.576, 2.772, 14.728], [4.453, 9.65, 7.034], [1.382, 10.412, 13.064], [8.537, 1.467, 6.585], [9.067, 6.597, 11.208], [3.393, 5.347, 11.935], [7.376, 3.233, 5.272], [0.946, 4.693, 7.274], [4.506, 0.03, 12.002], [3.995, 9.013, 12.114], [6.876, 3.673, 9.195], [5.668, 2.308, 6.797], [3.938, 7.937, 13.385], [1.695, 0.794, 11.748], [7.638, 4.477, 6.313], [7.568, 4.642, 10.274], [6.981, 2.107, 9.744], [7.037, 1.801, 6.057], [3.736, 7.984, 9.093], [0.042, 7.906, 16.177], [10.18, 10.202, 9.84], [4.227, 7.091, 6.686], [0.634, 2.072, 6.865], [2.06, 8.692, 7.167], [6.062, 1.391, 15.642], [4.265, 4.282, 12.764], [4.184, 5.905, 10.648], [9.693, 0.769, 14.1], [1.019, 2.273, 11.766], [1.531, 7.303, 16.548], [10.15, 5.696, 7.298], [2.257, 5.881, 16.872], [1.544, 3.213, 7.603], [5.978, 0.838, 9.444], [6.539, 0.26, 5.68], [0.088, 8.867, 8.999], [5.784, 6.479, 8.662], [7.687, 3.846, 7.811], [4.573, 2.698, 7.923], [7.755, 4.131, 14.06], [4.905, 7.1, 9.864], [0.469, 8.68, 7.417], [9.09, 5.178, 6.172], [5.997, 7.773, 10.836], [5.279, 3.87, 8.838], [9.177, 2.947, 17.02], [10.352, 9.984, 6.642], [3.292, 1.003, 11.575], [0.446, 10.24, 14.381], [9.738, 0.863, 8.772], [1.08, 3.514, 10.694], [5.798, 6.813, 7.055], [9.084, 5.315, 10.273], [4.536, 1.378, 8.879], [9.944, 0.983, 7.172], [3.575, 8.362, 7.504], [5.776, 0.181, 10.93], [6.461, 5.6, 6.226], [4.848, 3.496, 17.33], [6.073, 9.755, 6.897], [3.515, 8.814, 14.662], [9.519, 5.755, 8.791], [6.605, 8.215, 6.745], [3.15, 3.108, 7.262], [6.627, 10.364, 8.312], [1.504, 2.949, 9.191], [10.481, 7.232, 6.9], [4.717, 1.425, 24.911], [4.59, 2.654, 20.969], [1.215, 8.146, 26.3], [1.212, 9.4, 24.717], [10.151, 2.916, 22.416], [6.463, 5.562, 25.2], [1.739, 2.166, 17.599], [1.217, 6.675, 24.912], [6.463, 4.187, 26.67], [8.211, 9.402, 24.717], [9.964, 5.564, 25.2], [4.716, 2.895, 26.302], [4.667, 5.354, 20.746], [1.43, 4.016, 22.554], [10.246, 2.057, 20.479], [10.102, 0.53, 19.11], [8.214, 6.678, 24.91], [4.833, 0.01, 21.159], [1.78, 2.796, 20.747], [1.217, 4.149, 24.72], [6.69, 8.101, 22.578], [6.469, 0.177, 23.066], [2.97, 6.802, 20.371], [0.992, 9.426, 22.559], [3.041, 1.232, 21.478], [2.966, 1.747, 26.728], [2.964, 4.188, 26.678], [1.442, 5.406, 20.954], [8.314, 3.951, 22.491], [9.96, 1.749, 26.727], [2.966, 6.999, 26.728], [6.292, 5.406, 23.006], [7.401, 9.573, 13.615], [6.324, 6.578, 21.239], [3.136, 8.419, 19.161], [6.464, 9.439, 26.675], [8.215, 1.43, 24.902], [4.714, 6.677, 24.908], [2.984, 10.19, 22.989], [9.962, 0.312, 25.201], [4.678, 4.057, 22.561], [6.463, 6.996, 26.727], [9.964, 6.998, 26.726], [4.72, 9.402, 24.715], [4.711, 4.15, 24.719], [2.964, 0.313, 25.2], [1.528, 7.839, 21.436], [10.083, 5.365, 23.019], [1.213, 1.425, 24.917], [4.927, 9.222, 22.681], [4.716, 8.146, 26.3], [9.873, 0.07, 23.127], [2.965, 9.44, 26.669], [8.214, 2.896, 26.296], [6.463, 1.496, 21.19], [6.497, 2.93, 22.672], [8.214, 4.154, 24.714], [6.469, 1.746, 26.725], [8.213, 8.147, 26.301], [9.963, 4.19, 26.671], [6.467, 0.31, 25.199], [3.037, 5.274, 23.08], [1.081, 4.746, 16.766], [10.235, 6.5, 21.267], [8.194, 9.508, 22.62], [8.204, 5.556, 21.19], [1.214, 2.898, 26.304], [8.22, 2.515, 20.891], [2.965, 5.56, 25.205], [9.959, 9.44, 26.672], [9.668, 8.236, 22.118], [4.42, 7.724, 21.495], [5.622, 5.734, 16.764], [7.465, 7.509, 12.428], [0.056, 8.69, 14.722], [3.204, 0.946, 19.397], [9.439, 5.095, 17.991], [2.997, 2.674, 22.956], [7.607, 5.586, 13.414], [2.862, 5.734, 18.443], [5.537, 9.594, 15.402], [7.013, 2.326, 17.38], [8.707, 9.187, 18.889], [10.171, 3.775, 19.533], [5.123, 9.573, 18.9], [5.494, 7.549, 13.786], [7.816, 10.314, 20.82], [9.763, 7.031, 19.393], [6.097, 1.401, 19.19], [1.805, 10.416, 17.862], [4.031, 10.301, 17.068], [3.069, 6.655, 12.883], [7.973, 0.884, 12.633], [1.152, 0.413, 15.68], [1.17, 0.378, 21.245], [7.17, 10.08, 17.567], [5.587, 7.9, 16.998], [9.274, 3.722, 14.387], [7.202, 4.749, 18.025], [0.516, 2.754, 15.544], [10.384, 9.08, 17.306], [9.376, 6.827, 16.382], [4.672, 2.846, 14.365], [5.118, 0.653, 13.368], [3.238, 3.23, 18.849], [6.661, 4.166, 15.347], [6.719, 7.859, 19.703], [3.544, 5.606, 15.939]]}, "structure_after_r2SCAN": {"cell_angstrom": [10.5, 10.5, 32.0], "elements": "O O O O O O O O O O Si O O Si O Si O Si Si Si O O Si O Si Si O O O O O O O O O Si Si Si Si O O O O Si Si Si Si O O O O O O Si O Si Si Si O Si Si O O O Si O O O O O O O O O Hf O O Hf O O O O Hf Hf O Hf Hf O O O O O O O Hf Hf Hf O O O Hf O O O O Hf O O O O O Hf Hf O O O O Hf O O O Hf Hf O O Hf Hf O O O Hf O Hf O O Hf Hf O Hf O Hf O O O Th Th O O Th O O O Th Th Th O Th O O O O Th O O Th O O O O O O Th O O Th O Th O O O", "tags": "111111010110011001101100110001111110100000001100101011010100010101000000212212122222111121121111122112211112221212222211212122112222211111212211111111111111111111111111111111111111", "positions_angstrom": [[2.074, 4.617, 11.312], [6.783, 2.878, 12.744], [9.129, 10.2, 11.082], [1.19, 0.079, 10.337], [10.087, 4.079, 10.701], [2.46, 2.814, 14.381], [4.453, 9.65, 7.034], [1.477, 10.343, 12.915], [8.537, 1.467, 6.585], [9.132, 6.579, 11.197], [3.374, 5.365, 11.939], [7.376, 3.233, 5.272], [0.946, 4.693, 7.274], [4.512, -0.061, 11.931], [4.036, 8.913, 12.082], [6.876, 3.673, 9.195], [5.668, 2.308, 6.797], [3.928, 7.879, 13.38], [1.747, 0.787, 11.637], [7.638, 4.477, 6.313], [7.579, 4.654, 10.268], [6.979, 2.107, 9.714], [7.037, 1.801, 6.057], [3.736, 7.984, 9.093], [0.07, 7.962, 16.03], [10.188, 10.213, 9.844], [4.227, 7.091, 6.686], [0.634, 2.072, 6.865], [2.06, 8.692, 7.167], [6.594, 1.262, 15.162], [4.293, 4.374, 12.801], [4.178, 5.938, 10.672], [9.863, 0.686, 14.16], [1.057, 2.251, 11.74], [1.514, 7.362, 16.541], [10.15, 5.696, 7.298], [2.237, 5.917, 16.776], [1.544, 3.213, 7.603], [5.978, 0.838, 9.444], [6.539, 0.26, 5.68], [0.088, 8.867, 8.999], [5.784, 6.479, 8.662], [7.687, 3.846, 7.811], [4.573, 2.698, 7.923], [7.639, 3.954, 13.65], [4.904, 7.106, 9.856], [0.469, 8.68, 7.417], [9.09, 5.178, 6.172], [6.022, 7.796, 10.786], [5.279, 3.87, 8.838], [9.228, 3.122, 16.674], [10.352, 9.984, 6.642], [3.347, 0.967, 11.485], [0.638, 10.179, 14.276], [9.738, 0.863, 8.772], [1.091, 3.503, 10.686], [5.798, 6.813, 7.055], [9.105, 5.293, 10.264], [4.536, 1.378, 8.879], [9.944, 0.983, 7.172], [3.575, 8.362, 7.504], [5.776, 0.122, 10.892], [6.461, 5.6, 6.226], [4.836, 3.284, 16.68], [6.073, 9.755, 6.897], [3.573, 8.789, 14.64], [9.519, 5.755, 8.791], [6.605, 8.215, 6.745], [3.15, 3.108, 7.262], [6.627, 10.364, 8.312], [1.504, 2.949, 9.191], [10.481, 7.232, 6.9], [4.786, 1.67, 24.67], [4.625, 2.906, 20.737], [1.284, 8.391, 26.059], [1.282, 9.645, 24.476], [10.235, 3.172, 22.176], [6.533, 5.806, 24.959], [1.852, 2.215, 17.34], [1.286, 6.919, 24.671], [6.532, 4.432, 26.429], [8.28, 9.647, 24.476], [10.034, 5.808, 24.959], [4.786, 3.139, 26.061], [4.762, 5.605, 20.568], [1.495, 4.247, 22.295], [10.346, 2.247, 20.234], [10.213, 0.664, 18.916], [8.283, 6.922, 24.669], [4.918, 0.271, 20.944], [1.86, 3.014, 20.491], [1.287, 4.393, 24.479], [6.77, 8.353, 22.37], [6.535, 0.431, 22.845], [3.029, 6.938, 20.169], [1.071, 9.661, 22.312], [3.11, 1.483, 21.255], [3.036, 1.992, 26.487], [3.033, 4.432, 26.437], [1.443, 5.623, 20.745], [8.385, 4.179, 22.244], [10.029, 1.993, 26.486], [3.036, 7.243, 26.487], [6.38, 5.658, 22.794], [7.433, 9.448, 13.576], [6.403, 6.815, 21.042], [3.171, 8.52, 18.909], [6.533, 9.683, 26.434], [8.284, 1.675, 24.66], [4.784, 6.921, 24.668], [3.057, 10.439, 22.762], [10.031, 0.557, 24.96], [4.742, 4.305, 22.318], [6.532, 7.24, 26.486], [10.034, 7.243, 26.485], [4.79, 9.646, 24.474], [4.781, 4.394, 24.478], [3.033, 0.557, 24.959], [1.607, 8.028, 21.28], [10.102, 5.642, 22.79], [1.283, 1.67, 24.676], [5.006, 9.472, 22.445], [4.785, 8.391, 26.059], [9.942, 0.288, 22.893], [3.034, 9.684, 26.428], [8.284, 3.141, 26.055], [6.513, 1.786, 20.88], [6.551, 3.194, 22.401], [8.284, 4.399, 24.473], [6.538, 1.99, 26.484], [8.283, 8.391, 26.06], [10.032, 4.434, 26.43], [6.536, 0.554, 24.958], [3.101, 5.548, 22.828], [1.043, 4.822, 16.508], [10.277, 6.745, 21.024], [8.239, 9.789, 22.356], [8.263, 5.755, 20.926], [1.284, 3.142, 26.063], [8.314, 2.722, 20.681], [3.035, 5.804, 24.964], [10.029, 9.684, 26.431], [9.679, 8.612, 21.565], [4.531, 8.02, 21.175], [5.747, 5.876, 15.993], [7.5, 7.494, 12.333], [0.237, 8.628, 14.545], [3.262, 1.06, 19.196], [9.411, 5.22, 17.73], [3.067, 2.931, 22.734], [7.651, 5.514, 13.338], [2.797, 5.721, 18.34], [5.664, 9.611, 15.266], [7.065, 2.407, 16.992], [8.813, 9.318, 18.773], [10.218, 3.872, 19.209], [5.231, 9.664, 18.771], [5.473, 7.359, 13.812], [7.776, 10.57, 20.555], [9.853, 7.148, 19.121], [6.057, 1.769, 18.915], [1.906, 10.446, 17.691], [4.224, 10.404, 16.935], [2.985, 6.651, 12.892], [8.052, 0.942, 12.82], [1.424, 0.361, 15.518], [1.257, 0.6, 21.026], [7.184, 10.212, 17.523], [5.789, 7.891, 16.798], [9.047, 3.217, 13.831], [7.146, 4.875, 17.516], [0.547, 2.726, 15.33], [10.376, 9.201, 17.079], [9.351, 6.931, 16.134], [4.613, 2.722, 14.176], [5.038, 0.53, 13.336], [3.453, 3.23, 18.468], [6.663, 3.948, 14.996], [6.868, 8.06, 19.515], [3.539, 5.679, 15.864]]}, "run_times": ["melt and quench of 2 cells with the learned potential PET-MAD, 64 runs (180 atoms): 2,198 to 5,347 s each on 4 vCPUs (AMD EPYC, Intel Xeon).", "r²SCAN relaxation, 127 runs (180 atoms): 214 to 1,680 s each on 16 vCPUs (AMD EPYC, Intel Xeon).", "HSE06 single point, 4 runs (180 atoms): 546 to 1,137 s each on 16 vCPUs (AMD EPYC, Intel Xeon)."]}